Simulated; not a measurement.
{"formula": "BaTe5", "space_group": "Cmmm", "property": "Bader charges", "method": {"name": "r²SCAN+rVV10, with Bader's analysis of the density", "program": "our DFT code", "known_error": "In our tests on over 100 crystals, our DFT code's and VASP's mean charges of an element differed by 0.01 e in the median, and by about 0.3 e at most, in perchlorates, where our DFT code's match a calculation with all the electrons."}, "notes": ["Sites are numbered by element in the order of the structure's list, and are given only where an element's atoms differ by 0.05 e or more.", "A Bader charge is not an oxidation state: in a salt it's usually smaller, and in an alloy it also counts how the atoms share the space.", "Our own script averages the atoms' charges, and gives any maximum of the density on a bond between two like atoms of a non-metal or metalloid to those atoms.", "Electrons between the atoms, as in an electride, count as an atom's unless the density has a maximum there.", "The values leave out spin–orbit coupling."], "structure": {"cell": {"a": 5.861, "b": 14.086, "c": 4.849}, "sites": [["Ba", "2a", 0, 0, 0], ["Te", "2c", 0.5, 0, 0.5], ["Te", "4i", 0, 0.3553, 0], ["Te", "4j", 0, 0.2228, 0.5]], "relaxed_in": "r²SCAN+rVV10", "starting_structure": "a calculated one from the Alexandria database"}, "values": {"mean_charges_e": {"Ba": 1.4, "Te": -0.28}, "charges_of_unlike_sites_e": {"Te1": -0.52, "Te2": -0.23, "Te3": -0.21}, "mean_basin_volumes_Å3": {"Ba": 29.3, "Te": 34.2}}, "ground_state": {"method": "r²SCAN+rVV10", "program": "our DFT code", "energy_above_hull_meV_per_atom": 112, "magnetic_order": "none"}, "run_times": {"this_property": ["Our DFT code, r²SCAN+rVV10 single point with Bader charges (6 atoms, 480 k-points): 49 s on 4 vCPUs (Intel Xeon)."]}}